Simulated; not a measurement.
{"material": "amorphous Tm₀.₇Al₀.₃O₀.₉₁N₀.₃₉ on Si", "family": "amorphous insulators on silicon, germanium and other cubic channels", "design": {"channel": "Si", "host": "Tm", "guest": "Al", "share": 0.3, "nitrogen": 0.3}, "what": "band alignment of amorphous Tm₀.₇Al₀.₃O₀.₉₁N₀.₃₉ and Si(001), as the mean of 10 stacks", "method": "A stack is periodic, with two abrupt interfaces on Si(001), and has no native oxide, interlayer, hydrogen or fixed charge. The insulator has just enough extra anions to take the electrons of the faces' cut bonds. The insulator was melted and quenched between the faces by the learned potential PET-MAD, with every mass set to 25 u, under restraints that keep the channel whole, its back bonds free of anions, the anions apart and the film unpolarised. Then r²SCAN relaxed it for up to about eight steps at one k-point, with the channel's inner planes held, and lined up the two sides by the potentials at their atoms. The insulator's edges are medians over 6 cells of the glass alone, which PET-MAD quenched and r²SCAN relaxed. They are from PBE0 with 1/ε∞ of exact exchange, in one snapshot of PET-MAD's zero-point and 300 K vibrations. The channel's edges are HSE06's at r²SCAN's lattice, with the valence edge raised as spin–orbit coupling raises r²SCAN's. The code is our DFT code, but for the channel's lattice and spin–orbit shift and the glass's ε∞, which are VASP's. The optical permittivity is from r²SCAN in VASP.", "check_against_measurements": {"summary": "This method failed its check, against internal photoemission from one group on 12 channels and photoemission from seven groups on silicon. Between channels, a change in the insulator's conduction edge over the channel's valence edge was 0.68 eV off (root mean square), where 0.5 was allowed and predicting no change gives 0.70. A change of insulator was 0.69 eV off for electrons, against 0.64, and 0.87 for holes, against 0.92. Without silica, both were about twice as far off as predicting no change. Against internal photoemission, the conduction edges of insulators other than silica lay 0.5 eV too low on silicon, on average, and 0.5 eV too high on germanium. Barriers for holes were 0.7 eV too high on average, and Al₂O₃'s and HfO₂'s on silicon 0.9 to 2.3 eV too high. Nine of the alloy channels weren't compared, SiGe among them. The channel's gap, which the barrier for electrons subtracts, is unchecked, as are the density, the permittivity and the bonds.", "properties": {}}, "known_limit": "Where our DFT code holds a lanthanide's 4f shell in the core, it uses pslibrary's PAW files with an added f projector. That projector was set by agreement with VASP, so a repeat in VASP isn't wholly independent.", "caveats": ["The potential feels no long-range field, and it sets where the ions near the interface end up, and so the interface's dipole. Melting eight pairs again in r²SCAN moved their mean barriers by up to 0.7 eV, and the standard errors leave that out.", "A stack has a gap if r²SCAN gives it over 0.3 eV at its one k-point. The others are averaged in, and the mean is unsound if they are the majority.", "The learned potential treated Tm as Lu. DFT has Tm with its 4f shell in the core, so the edges leave out any 4f levels.", "By our own rule, a cell is partly crystallised if its cations' strongest Bragg peak is over half a perfect crystal's. Glassy ones have 0.15 to 0.4 of it, and some lie between.", "The hybrid's gaps of these glasses can miss those of real films by about 2 eV either way. Silica's is 9.9 eV against a measured 8.9 (Afanas'ev and Stesmans, 2000)."], "percent_of_stacks_with_a_gap": 70.0, "channel_gap_ev": 1.117, "values": {"electron_barrier_ev": 1.471, "hole_barrier_ev": 1.612, "insulator_gap_ev": 4.201, "density_g_cm3": 7.761, "optical_permittivity": 4.187}, "standard_errors_of_sampling": {"electron_barrier_ev": 0.141, "hole_barrier_ev": 0.113, "insulator_gap_ev": 0.089, "density_g_cm3": 0.067, "optical_permittivity": 0.022}, "standard_deviation_between_stacks_ev": 0.336, "with_the_glass_edges_from": {"r2scan": {"electron_barrier_ev": 0.967, "hole_barrier_ev": 0.89}, "hse06": {"electron_barrier_ev": 1.207, "hole_barrier_ev": 1.405}, "dielectric_dependent_pbe0_at_rest": {"electron_barrier_ev": 1.514, "hole_barrier_ev": 1.745}}, "partly_crystallised_but_counted_with_the_rest": {"stacks": "0 of 10", "cells_of_the_glass": "0 of 6"}, "definitions": "The barrier for holes is the channel's valence edge less the insulator's, and that for electrons is the insulator's conduction edge less the channel's. By our own rule, the glass's valence edge passes over one filled level for every 20 anions, which in oxides usually puts it 0.2 to 0.7 eV under the highest, and with nitrogen can put it further. Its conduction edge passes over up to as many empty levels that are spread over fewer than ten atoms.", "run_times": ["r²SCAN and HSE06 on the channel's crystal in our DFT code (8 atoms): 26 s on 16 vCPUs (Intel Xeon).", "melt, quench and vibrations of the glass with PET-MAD, 6 runs (106 atoms): 1,789 to 2,173 s each on 4 vCPUs (AMD EPYC).", "r²SCAN relaxation of the glass in our DFT code, 6 runs (106 atoms): 152 to 330 s each on 16 vCPUs (AMD EPYC, Intel Xeon).", "levels of the glass in our DFT code, once with HSE06 and twice with dielectric-dependent PBE0, 6 runs (106 atoms): 190 to 588 s each on 16 vCPUs (AMD EPYC, Intel Xeon).", "melt and quench of the insulator on the channel with PET-MAD, 10 runs (224 atoms): 635 to 2,392 s each on 16 vCPUs (AMD EPYC, Intel Xeon).", "r²SCAN relaxation of the stack in our DFT code, 10 runs (224 atoms): 173 to 443 s each on 16 vCPUs (AMD EPYC, Intel Xeon)."]}